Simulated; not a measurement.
{"formula": "Y4MgZn3", "space_group": "Pmmm", "property": "optical response and colour of a metal", "method": {"name": "r²SCAN", "program": "dft", "known_error": "In our tests on 21 metals, its reflectance near 633 nm missed the measured one by 4 percentage points in the median, but by 19 to 28 in copper, TiN and AuAl₂, and in an earlier test by 38 in VN."}, "notes": ["The spectrum is that of independent particles, without local fields or spin–orbit coupling. The free electrons' damping isn't calculated, but taken as 0.1 eV. The transitions between bands are smeared by 0.1 eV, and their lifetimes, which would smooth peaks and dips, are left out.", "A reflectance is a flat surface's at normal incidence, and the colour is that of its mirror reflection in daylight. They and ε are means over polarisations. The film is free-standing and has that mean ε, and the sunlight is AM1.5G. The sphere is far smaller than the wavelength, and a value for a range is a mean over photon energy.", "The lowest plasmon is taken as the first energy at which ε₁ rises through zero with an ε₂ under 2, or under 5 if that zero is sharp. The strongest peak of energy loss can lie far higher. Over 8 eV ε₁ often grazes zero, so the plasmon can be many eV wide, and another zero could have counted. Its energy hasn't been tested against measurement."], "structure": {"cell": {"a": 3.631, "b": 5.124, "c": 10.224}, "sites": [["Y", "1a", 0, 0, 0], ["Y", "1c", 0, 0, 0.5], ["Y", "2r", 0, 0.5, 0.2627], ["Mg", "1f", 0.5, 0.5, 0], ["Zn", "1h", 0.5, 0.5, 0.5], ["Zn", "2s", 0.5, 0, 0.2418]], "relaxed_in": "r²SCAN", "starting_structure": "a calculated one from the Alexandria database"}, "values": {"unscreened_plasma_energy_of_free_electrons_eV": 3.69, "least_unscreened_plasma_energy_over_polarisations_eV": 3.49, "polarisation_of_plasmon_and_onset": "along a", "lowest_plasmon_eV": 12.48, "interband_onset_eV": null, "reflectance_percent": {"450 nm": 49, "550 nm": 49, "633 nm": 52, "650 nm": 52}, "permittivity_at_633_nm": {"ε1": 0.9, "ε2": 19}, "interband_ε2": {"0.5 eV": 19, "0.75 eV": 16, "1 eV": 15, "1.25 eV": 17, "1.5 eV": 20, "2 eV": 18, "3 eV": 13, "5 eV": 4.6}, "colour_CIELAB": {"L*": 76, "a*": 1, "b*": 0, "C*": 1}, "sunlight_absorbed_by_an_opaque_piece_percent": 48, "daylight_through_a_10_nm_film_percent": 27, "width_of_hyperbolic_range_eV": 0.0, "absorption_of_a_small_sphere_in_water_um2_per_um3": {"400 to 700 nm": 17, "700 to 1350 nm": 6.5}, "mean_interband_ε2_from_800_to_2500_nm": 17}, "ground_state": {"method": "r²SCAN", "program": "dft", "energy_above_hull_meV_per_atom": 16, "magnetic_order": "none"}, "notes_on_the_results": {"notes": ["The free electrons' plasma energy is 3.69 eV (4.0 along a, 3.5 along b and 3.6 along c). The plasmon is given for light polarised along a, where the crystal conducts best. That polarisation's ε₁ first rises through zero at 0.97 eV, but with an ε₂ of 17 that is too damped to count as a plasmon. The lowest zero that is sharp, or has little loss, is the plasmon at 12.48 eV.", "Up to 8 eV, the mean ε₂ of the transitions between bands has local peaks of 21 at 1.6 eV and 5.8 at 6.4 eV. For light polarised along a, the ε₂ of the transitions between bands is already over 1 at 0.3 eV, the lowest energy that is looked at, so no onset is given. A clear window, in which it stays under 1 just above the plasmon, is looked for only where the plasmon lies under 5 eV.", "Between 0.5 and 5 eV, a small sphere of it in water absorbs with its most prominent peak at 4.76 eV, where its cross-section for each volume is 104 μm² per μm³ and ε is −2.4 + 4.5i. The sphere's plasmon needs ε₁ near −3.5 and a small ε₂.", "From 2.04 eV to 2.16 eV, ε₁ is negative for one polarisation and positive for another, and that is the widest of several such stretches. But to count as hyperbolic it has to be larger in size than ε₂ in both, and no such range is 0.05 eV wide. Within that stretch it comes nearest at 2.08 eV, where ε is −0.17 + 17i along a, 0.04 + 17i along b and 1.1 + 17i along c."]}, "run_times": {"this_property": ["r²SCAN single point with independent-particle optics (8 atoms, 288 k-points, 144-point k-mesh for the optics, 121 bands, k·p interpolation between the k-points): 81 s on 4 vCPUs (AMD EPYC)."]}}